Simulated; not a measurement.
{"formula": "ZrTi3As2", "space_group": "I4mm", "property": "plasma frequency and Fermi velocity", "method": {"name": "r²SCAN", "program": "The DFT code and BoltzTraP2 26.3.1", "known_error": "In our tests on 28 metals, its plasma frequencies missed the measured ones by 13% in the median and were mostly too high, most of all in the magnets Fe and FeSn, at 1.7 and 2.6 times the measured."}, "notes": ["BoltzTraP2 interpolated the bands from 1183 irreducible k-points. The sums over the Fermi surface are at 300 K, without spin–orbit coupling. The plasma frequency is Drude's, unscreened. All electrons are taken to have one mean free path λ, which isn't calculated. Correlations that make electrons heavier are left out."], "structure": {"cell": {"a": 3.728, "c": 14.566}, "sites": [["Zr", "2a", 0, 0, 0], ["Ti", "2a", 0, 0, 0.3578], ["Ti", "4b", 0, 0.5, 0.1829], ["As", "2a", 0, 0, 0.5488], ["As", "2a", 0, 0, 0.8137]], "relaxed_in": "r²SCAN", "starting_structure": "a calculated one from the Materials Project"}, "values": {"plasma_frequency_eV": 3.49, "rms_fermi_velocity_1e5_m_per_s": 3.97, "resistivity_times_mean_free_path_1e-16_ohm_m2": 16.6, "lowest_plasma_frequency_eV": 2.03, "highest_plasma_frequency_eV": 4.02, "resistivity_times_mean_free_path_along_best_axis_1e-16_ohm_m2": 12.7, "resistivity_times_mean_free_path_along_worst_axis_1e-16_ohm_m2": 44.3}, "ground_state": {"method": "r²SCAN", "program": "dft", "energy_above_hull_meV_per_atom": 20, "magnetic_order": "none"}, "notes_on_the_results": {"notes": ["The plasma frequency is 4.02 eV in the ab plane and 2.03 along c, with a root mean square of 3.49. On their own k-mesh, these sums have 0.50 states per eV and atom at the Fermi level.", "The resistivity times λ is 12.7 × 10⁻¹⁶ Ω m² in the ab plane and 44.3 along c, with a harmonic mean of 16.6."]}, "run_times": {"this_property": ["r²SCAN single point with band energies, 5 runs (6 atoms, 512 k-points): from 16 s (bands at 87 k-points) to 36 s (bands at 320 k-points) on 4 vCPUs (AMD EPYC), summing to 2.3 min.", "r²SCAN single point with band energies, 2 runs (6 atoms, 512 k-points): 16 s (bands at 525 k-points) and 21 s (bands at 1,183 k-points) on 16 vCPUs (AMD EPYC).", "BoltzTraP2, band interpolation and Boltzmann transport, 4 runs (6 atoms, 6 bands): from 3 s (87 irreducible k-points) to 10 s (1,183 irreducible k-points) on 4 vCPUs (AMD EPYC), summing to 21 s.", "Together these used 20 vCPU-minutes."]}}